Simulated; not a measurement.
{"formula": "YPd5As", "space_group": "P4/mmm", "property": "surface energy and work function", "of": {"face": "(1 0 1)", "termination": "half a plane of Pd, with Pd at 0.73 Å and Pd at 1.04 Å beneath it as cut"}, "method": {"name": "r²SCAN on a slab", "program": "dft", "known_error": "In our r²SCAN tests, work functions were 0.2 eV too low on average and up to 0.7 (37 faces of 16 crystals), and five elements' mean surface energies within 21% of measurement; compounds' are untested."}, "notes": ["The surface stress is rough: in our test on one face of a metal, it went from 0.8 to 1.9 N/m with the mesh and the thickness.", "The cut leaves half of one plane on each side, and a face that ends in a whole plane can have very different values.", "The cut breaks 26.9 Pd–Pd (2.88 to 2.95 Å), 12.0 Y–Pd (2.88 to 2.91 Å) and 6.0 Pd–As (2.52 Å) bonds per nm², for the two new faces together.", "The slab is bare and stoichiometric. A learned potential (PET-OMat) chose its cut and starting positions, from which r²SCAN relaxed it. A reconstruction may have been missed, and no other thickness was tried."], "structure": {"cell": {"a": 4.08, "c": 7.109}, "sites": [["Y", "1a", 0, 0, 0], ["Pd", "1c", 0.5, 0.5, 0], ["Pd", "4i", 0, 0.5, 0.2924], ["As", "1d", 0.5, 0.5, 0.5]], "relaxed_in": "r²SCAN", "starting_structure": "a calculated one from the Alexandria database", "slab": {"atoms": 56, "thickness_A": 14.2, "surface_cell": {"a": 4.08, "b": 16.39, "gamma": 90.0}}}, "values": {"surface_energy_J_per_m2": 1.43, "work_function_eV": 4.22, "tensile_surface_stress_averaged_over_directions_N_per_m": 0.3, "outer_atoms_move_out_from_slab_middle_A": {"Pd": -0.25}}, "ground_state": {"method": "r²SCAN", "program": "dft", "energy_above_hull_meV_per_atom": 0, "magnetic_order": "none"}, "notes_on_the_results": {"notes": ["Another cut of this face gives 1.43 J/m², as the mean of its two sides."]}, "run_times": {"this_property": ["The learned potential PET-OMat, first guess at the structure, which DFT may not use (7 atoms): 8 s on 4 vCPUs (AMD EPYC).", "The learned potential PET-OMat, screening and relaxations of candidate slabs, 3 runs (at most 112 atoms): from 30 s (1 face) to 3.2 min (13 faces) on 16 vCPUs, summing to 4.2 min.", "r²SCAN relaxation in a fixed cell, 5 runs (cell with vacuum): from 35 s (28 atoms, 49 k-points, 4 steps) to 1.7 min (28 atoms, 45 k-points, 4 steps) on 16 vCPUs (Intel Xeon), summing to 6.7 min.", "r²SCAN single point, 8 runs: from 40 s (28 atoms, 100 k-points, cell with vacuum) to 2.9 min (56 atoms, 56 k-points, cell with vacuum) on 16 vCPUs, summing to 12 min.", "r²SCAN single point, 2 runs (7 atoms): 58 s (1,792 k-points) and 86 s (1,862 k-points) on 4 vCPUs (Intel Xeon).", "Together these used 6.2 vCPU-hours.", "These runs were for 5 cuts of its faces together."]}}